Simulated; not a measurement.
{"formula": "Y3Ag3TiS8", "space_group": "R-3m", "property": "elastic stiffness", "method": {"name": "r²SCAN, from the stresses under strains of about 1% with the atoms relaxed, at 0 K", "program": "dft", "known_error": "In our tests of r²SCAN on semiconductors and insulators without moments, the bulk modulus was typically 6% from the measured one (167 crystals), and the shear modulus 4%, mostly too high (57)."}, "notes": ["The constants are the independent ones, in Voigt's notation, with x along a and y in the plane of a and b.", "The first three moduli are a polycrystal's, as Hill's means of Reuss's and Voigt's bounds, and they give the sound speeds and the Debye temperature. The hydrostatic bulk modulus is a single crystal's, in the limit of zero pressure. The minimum conductivity is Cahill's estimate of what vibrations alone would carry in the same solid fully disordered, at high temperature, and isn't the crystal's.", "An elastically stable crystal can still have unstable vibrations.", "The remaining notes are on the crystal's structure and ground state.", "r²SCAN puts Cu's and Ag's filled d levels too high, so such a compound's gap is typically 0.6 to 1.1 eV too narrow, and can close."], "caution": "Some of these results are doubtful; see the notes after them.", "structure": {"cell": {"a": 7.798, "c": 18.936}, "sites": [["Ag", "9d", 0.5, 0, 0.5], ["Y", "9e", 0.5, 0, 0], ["Ti", "3a", 0, 0, 0], ["S", "6c", 0, 0, 0.2527], ["S", "18h", 0.1522, 0.8478, 0.0742]], "relaxed_in": "r²SCAN", "starting_structure": "a calculated one from the Alexandria database"}, "values": {"bulk_modulus_GPa": 62.6, "shear_modulus_GPa": 14.9, "young_modulus_GPa": 41.5, "poisson_ratio": 0.39, "elastically_stable": true, "elastic_constants_GPa": {"C11": 125, "C12": 43.3, "C13": 42.9, "C33": 74.0, "C44": 3.4, "C14": -0.3}, "density_g_per_cm3": 4.47, "hydrostatic_bulk_modulus_GPa": 60.6, "bulk_modulus_bounds_GPa": [60.6, 64.7], "shear_modulus_bounds_GPa": [7.4, 22.5], "universal_anisotropy_index": 10, "bulk_over_shear_modulus": 4.19, "young_moduli_along_x_y_z_GPa": [96.7, 96.7, 52.1], "linear_compressibilities_along_x_y_z_per_TPa": [3.54, 3.54, 9.4], "longitudinal_sound_speed_km_per_s": 4.3, "transverse_sound_speed_km_per_s": 1.83, "mean_sound_speed_km_per_s": 2.07, "debye_temperature_K": 219, "minimum_lattice_thermal_conductivity_W_per_m_K": 0.56}, "ground_state": {"method": "r²SCAN", "program": "dft", "energy_above_hull_meV_per_atom": 65, "magnetic_order": "none"}, "notes_on_the_results": {"notes": ["The crystal is so anisotropic that its polycrystal's shear modulus, and what follows from that, is only a rough guide."]}, "run_times": {"this_property": ["r²SCAN relaxation in a fixed cell for the elastic constants, 5 runs (15 atoms, 196 k-points): from 10 s (2 steps) to 27 s (3 steps) on 16 vCPUs (AMD EPYC), summing to 1.8 min."]}}